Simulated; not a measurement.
{"formula": "BaSrAs3", "space_group": "Cmmm", "property": "optical response and colour of a metal", "method": {"name": "r²SCAN+rVV10", "program": "dft", "known_error": "In our tests on 21 metals, its reflectance near 633 nm missed the measured one by 4 percentage points in the median, but by 19 to 28 in copper, TiN and AuAl₂, and in an earlier test by 38 in VN."}, "notes": ["The spectrum is that of independent particles, without local fields or spin–orbit coupling. The free electrons' damping isn't calculated, but taken as 0.1 eV. The transitions between bands are smeared by 0.1 eV, and their lifetimes, which would smooth peaks and dips, are left out.", "A reflectance is a flat surface's at normal incidence, and the colour is that of its mirror reflection in daylight. They and ε are means over polarisations. The film is free-standing and has that mean ε, and the sunlight is AM1.5G. The sphere is far smaller than the wavelength, and a value for a range is a mean over photon energy. The dip is the lowest clear local minimum from 390 to 750 nm, and its place is only rough.", "The lowest plasmon is taken as the first energy at which ε₁ rises through zero with an ε₂ under 2, or under 5 if that zero is sharp. The strongest peak of energy loss can lie far higher. Over 8 eV ε₁ often grazes zero, so the plasmon can be many eV wide, and another zero could have counted. Its energy hasn't been tested against measurement."], "structure": {"cell": {"a": 8.603, "b": 14.51, "c": 4.571}, "sites": [["Ba", "2a", 0, 0, 0], ["Ba", "2b", 0.5, 0, 0], ["Sr", "4e", 0.25, 0.25, 0], ["As", "4j", 0, 0.19, 0.5], ["As", "8q", 0.2485, 0.407, 0.5]], "relaxed_in": "r²SCAN+rVV10", "starting_structure": "a calculated one from the Alexandria database"}, "values": {"unscreened_plasma_energy_of_free_electrons_eV": 2.74, "least_unscreened_plasma_energy_over_polarisations_eV": 1.72, "polarisation_of_plasmon_and_onset": "along b", "lowest_plasmon_eV": 11.58, "interband_onset_eV": null, "reflectance_percent": {"450 nm": 35, "550 nm": 24, "633 nm": 23, "650 nm": 24}, "permittivity_at_633_nm": {"ε1": 4.4, "ε2": 3.9}, "dip_in_reflectance": {"wavelength_nm": 600, "reflectance_percent": 22}, "interband_ε2": {"0.5 eV": 25, "0.75 eV": 20, "1 eV": 15, "1.25 eV": 11, "1.5 eV": 5.8, "2 eV": 3.7, "3 eV": 11, "5 eV": 7.3}, "colour_CIELAB": {"L*": 57, "a*": 2, "b*": -14, "C*": 14}, "sunlight_absorbed_by_an_opaque_piece_percent": 62, "daylight_through_a_10_nm_film_percent": 62, "width_of_hyperbolic_range_eV": 0.16, "absorption_of_a_small_sphere_in_water_um2_per_um3": {"400 to 700 nm": 10, "700 to 1350 nm": 10}, "mean_interband_ε2_from_800_to_2500_nm": 15}, "ground_state": {"method": "r²SCAN+rVV10", "program": "dft", "energy_above_hull_meV_per_atom": 115, "magnetic_order": "none"}, "notes_on_the_results": {"notes": ["The free electrons' plasma energy is 2.74 eV (2.8 along a, 3.4 along b and 1.7 along c). The plasmon is given for light polarised along b, where the crystal conducts best. That polarisation's ε₁ first rises through zero at 1.84 eV, but with an ε₂ of 4.3 that is too damped to count as a plasmon. With such a loss a zero counts only if its width is under a fifth of its energy, and this one's width is 0.52 eV. The lowest zero that is sharp, or has little loss, is the plasmon at 11.58 eV.", "Up to 8 eV, the mean ε₂ of the transitions between bands has a local peak of 12 at 3.2 eV. For light polarised along b, the ε₂ of the transitions between bands is already over 1 at 0.3 eV, the lowest energy that is looked at, so no onset is given. A clear window, in which it stays under 1 just above the plasmon, is looked for only where the plasmon lies under 5 eV.", "At 633 nm, depending on the polarisation, it reflects 24% along a, 21% along b and 24% along c, a contrast of 3 points.", "Between 0.5 and 5 eV, a small sphere of it in water absorbs with its most prominent peak at 1.72 eV, where its cross-section for each volume is 19 μm² per μm³ and ε is −2.2 + 4.9i for the polarisation that absorbs most. By 5 eV that cross-section has risen further, to 62. The sphere's plasmon needs ε₁ near −3.5 and a small ε₂.", "From 1.28 eV to 1.44 eV the crystal is hyperbolic: ε₁ is negative for one polarisation and positive for another, and in both larger in size than ε₂. The loss matters least at 1.36 eV, where ε is −2.6 + 9.7i along a, −12 + 10i along b and 6.5 + 2.9i along c. Its lower end is set by the negative ε₁, and just beyond it ε is −15 + 16i along b. Its upper end is set by the negative ε₁, and just beyond it ε is −8.0 + 8.0i along b."]}, "run_times": {"this_property": ["r²SCAN+rVV10 single point with independent-particle optics (10 atoms, 224 k-points, 112-point k-mesh for the optics, 164 bands, k·p interpolation between the k-points): 2.5 min on 4 vCPUs (Intel Xeon)."]}}